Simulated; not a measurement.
{"material": "amorphous Hf₈₅Zr₁₅ oxide", "family": "amorphous high-κ oxides", "design": {"base": "Hf", "second": "Zr", "second_percent": 15, "third": null, "third_percent": 0, "fourth": null, "fourth_percent": 0, "nitrogen": 0}, "nominal_atomic_percent": {"Hf": 28.33, "O": 66.67, "Zr": 5.0}, "method": "One cell of this glass, which learned potentials quenched from the melt and DFT then relaxed. One cell's values scatter about the glass's. Springs kept the hot anions from pairing. So fast a quench leaves more disorder than a real glass has, and the composition may really crystallise or unmix. VASP then calculated the cells in r²SCAN+rVV10 at one k-point, without spin. A cell counts as relaxed if no force is over 0.15 eV/Å. A learned potential proposes how the ions follow a strain or a field, and directions in which it slides are pinned. That can leave one cell's modulus a fifth too high. The moduli are Voigt's averages, an upper bound. Neighbours are counted within 1.32 times the cation's usual distance to its three nearest anions, and their means are over the cations. The mean bond length averages each kind of bond's median. The formation energy is from the elements' crystals and molecules, whose runs had their own cutoff and k-meshes, with no correction. The electrons' responses are plain r²SCAN's. The spectrum is of independent electrons on a finer mesh, with the empty bands raised by HSE06's shift. Tauc's line is fitted where α is 30,000 to 200,000 per cm, and no gap is given where it ends well below the cells' lowest transitions. The index is at 633 nm, from ε∞ in a finite field, with that spectrum's dispersion.", "check_against_measurements": {"summary": "Against measurements on dense films and bulk glasses of oxides and oxynitrides, this method's mean error, and its root-mean-square error in a change, were: density 1% low and 5% (45 cases); Young's modulus 18% low and 21% (29 cases); index 1% high and 3% (34 cases); dielectric constant κ 3% low and 37% (76 cases); Tauc gap 13% low and 23% (31 cases, and 1 with no value). Over amorphous materials of all sorts, they were 1% high and 2% for 50 bond lengths, and 1% high and 13% for 53 coordination numbers. No formation energy or thermal conductivity was compared.", "properties": {"density": {"bar": "met", "least_change_taken_as_resolved": "12%"}, "Young's modulus": {"bar": "missed, with an error in a change of 21% (23% among films), against a bar of 11% and 64% for predicting no change", "least_change_taken_as_resolved": "26%"}, "refractive index": {"bar": "missed, with an error in a change of 4.1% among films, against a bar of 3.5% and 19% for predicting no change", "least_change_taken_as_resolved": "7%"}, "dielectric constant κ": {"bar": "missed, with an error in a change of 37% (45% among films), against a bar of 15% and 90% for predicting no change", "least_change_taken_as_resolved": "57%"}, "Tauc gap": {"bar": "missed, with an error in a change of 23%, against a bar of 9% and 39% for predicting no change", "least_change_taken_as_resolved": "26%"}, "mean bond length": {"bar": "missed, with an error in a change of 2.7% among films, against a bar of 2% and 22% for predicting no change", "least_change_taken_as_resolved": "4%"}, "mean coordination number": {"bar": "missed, with an error in a change of 13% (15% among films), against a bar of 10% and 69% for predicting no change", "least_change_taken_as_resolved": "17%"}}}, "atoms_in_the_cell": {"Hf": 28, "O": 66, "Zr": 5}, "density_g_per_cm3": 8.989, "youngs_modulus_gpa": 164.975, "mean_coordination": 6.545, "mean_bond_length_angstrom": 2.113, "formation_energy_ev_per_atom": -3.722, "static_dielectric_constant": 22.227, "refractive_index": 2.125, "tauc_gap_ev": 5.238, "bulk_modulus_gpa": 171.062, "shear_modulus_gpa": 61.592, "electronic_dielectric_constant": 4.379, "hse06_gap_between_levels_at_gamma_ev": 4.921, "failures": [], "structure_from_the_learned_potential": {"cubic_cell_side_angstrom": 10.644, "positions_angstrom": {"Hf": [[4.358, 8.696, 1.102], [3.849, 0.321, 3.452], [2.179, 7.625, 6.953], [3.088, 4.79, 4.256], [10.555, 5.631, 8.539], [5.578, 3.204, 5.364], [10.512, 9.227, 8.864], [8.007, 7.549, 10.598], [0.574, 9.076, 1.402], [5.637, 2.524, 9.195], [0.845, 10.403, 5.763], [8.081, 8.528, 6.554], [2.525, 2.804, 7.138], [5.506, 5.733, 2.03], [4.987, 7.907, 8.684], [6.6, 1.584, 1.952], [3.923, 5.229, 9.688], [8.425, 1.127, 4.873], [8.038, 4.253, 3.719], [0.003, 4.682, 5.568], [7.304, 4.943, 7.638], [3.346, 2.75, 1.037], [0.988, 5.118, 1.592], [0.828, 2.184, 3.444], [2.089, 7.492, 3.597], [2.771, 0.215, 9.136], [5.125, 10.392, 6.436], [6.668, 9.181, 3.39]], "O": [[6.026, 3.242, 7.326], [8.673, 1.608, 6.768], [6.373, 9.048, 7.604], [7.137, 4.474, 5.547], [0.745, 7.437, 8.643], [5.536, 7.76, 2.421], [10.154, 0.109, 1.593], [8.659, 5.933, 9.281], [1.064, 5.65, 3.754], [2.79, 9.2, 2.352], [8.513, 8.67, 8.747], [6.843, 1.197, 10.614], [3.782, 3.89, 5.978], [9.499, 5.455, 1.978], [1.894, 8.799, 5.213], [9.589, 2.803, 9.939], [5.031, 4.358, 3.68], [9.451, 0.411, 9.193], [5.0, 3.997, 0.472], [7.22, 3.748, 9.431], [7.04, 2.401, 4.056], [0.044, 5.086, 10.433], [7.144, 5.913, 3.147], [6.079, 0.796, 8.129], [7.086, 5.907, 0.608], [4.854, 9.526, 4.485], [4.639, 1.967, 2.441], [2.963, 6.552, 5.303], [4.778, 1.309, 5.089], [0.626, 6.264, 6.548], [7.116, 10.313, 5.522], [0.873, 1.512, 6.778], [9.244, 5.665, 4.636], [1.209, 10.032, 10.313], [3.999, 8.79, 7.108], [1.42, 1.762, 9.294], [9.916, 9.401, 6.676], [1.393, 7.096, 1.501], [3.538, 0.962, 7.4], [3.832, 3.518, 8.632], [7.677, 0.248, 2.964], [2.129, 0.786, 4.334], [8.038, 8.271, 1.907], [1.022, 3.969, 7.794], [2.467, 4.478, 0.242], [3.518, 6.193, 2.755], [3.857, 9.258, 9.842], [5.741, 6.018, 8.54], [0.003, 3.02, 1.724], [3.257, 6.652, 8.396], [9.938, 8.294, 0.103], [1.971, 1.329, 1.651], [9.686, 3.062, 4.34], [0.112, 8.337, 3.293], [1.547, 3.41, 5.088], [7.954, 6.677, 6.88], [2.315, 3.641, 2.682], [6.401, 8.795, 10.239], [7.643, 3.333, 1.785], [10.264, 0.569, 4.355], [4.039, 1.437, 10.249], [7.984, 8.167, 4.542], [1.588, 9.683, 7.716], [9.343, 4.255, 7.287], [5.336, 10.278, 1.959], [4.505, 6.84, 0.203]], "Zr": [[0.171, 1.465, 0.346], [8.631, 4.392, 0.248], [7.38, 10.422, 9.227], [10.048, 2.293, 8.011], [9.117, 7.106, 3.196]]}}, "structure_relaxed_by_dft": {"cubic_cell_side_angstrom": 10.634, "positions_angstrom": {"Hf": [[4.381, 8.693, 1.084], [3.843, 0.318, 3.439], [2.174, 7.616, 6.943], [3.092, 4.781, 4.249], [10.535, 5.631, 8.523], [5.57, 3.199, 5.354], [10.497, 9.223, 8.86], [8.0, 7.548, 10.584], [0.593, 9.069, 1.401], [5.621, 2.525, 9.178], [0.853, 10.395, 5.768], [8.073, 8.518, 6.557], [2.516, 2.8, 7.131], [5.504, 5.728, 2.024], [4.976, 7.895, 8.67], [6.597, 1.579, 1.964], [3.911, 5.229, 9.681], [8.415, 1.117, 4.868], [8.031, 4.253, 3.715], [0.006, 4.669, 5.559], [7.291, 4.933, 7.625], [3.348, 2.754, 1.043], [0.99, 5.103, 1.59], [0.828, 2.167, 3.451], [2.09, 7.485, 3.595], [2.766, 0.213, 9.122], [5.118, 10.372, 6.421], [6.664, 9.157, 3.387]], "O": [[6.016, 3.227, 7.314], [8.648, 1.613, 6.762], [6.361, 9.028, 7.596], [7.119, 4.484, 5.54], [0.736, 7.438, 8.616], [5.521, 7.748, 2.426], [10.161, 0.123, 1.612], [8.643, 5.925, 9.278], [1.071, 5.632, 3.751], [2.799, 9.189, 2.342], [8.497, 8.667, 8.747], [6.827, 1.196, 10.612], [3.78, 3.877, 5.965], [9.489, 5.458, 1.964], [1.889, 8.784, 5.21], [9.572, 2.799, 9.939], [5.037, 4.35, 3.659], [9.449, 0.417, 9.188], [4.99, 3.992, 0.468], [7.21, 3.74, 9.417], [7.036, 2.398, 4.057], [0.049, 5.084, 10.414], [7.143, 5.914, 3.143], [6.059, 0.786, 8.123], [7.073, 5.91, 0.606], [4.841, 9.503, 4.478], [4.641, 1.963, 2.436], [2.961, 6.538, 5.301], [4.788, 1.298, 5.065], [0.624, 6.257, 6.531], [7.108, 10.294, 5.521], [0.859, 1.517, 6.778], [9.239, 5.659, 4.629], [1.215, 10.036, 10.306], [3.989, 8.775, 7.094], [1.429, 1.773, 9.283], [9.904, 9.394, 6.672], [1.38, 7.09, 1.506], [3.525, 0.957, 7.369], [3.818, 3.519, 8.62], [7.671, 0.245, 2.972], [2.134, 0.784, 4.351], [8.026, 8.267, 1.905], [1.01, 3.973, 7.775], [2.462, 4.471, 0.242], [3.505, 6.182, 2.738], [3.843, 9.249, 9.823], [5.728, 6.01, 8.516], [0.022, 3.03, 1.723], [3.24, 6.648, 8.398], [9.934, 8.297, 0.101], [1.989, 1.319, 1.669], [9.682, 3.058, 4.323], [0.121, 8.34, 3.293], [1.553, 3.395, 5.086], [7.984, 6.664, 6.887], [2.315, 3.632, 2.68], [6.376, 8.78, 10.239], [7.63, 3.333, 1.787], [10.257, 0.566, 4.362], [4.026, 1.444, 10.232], [7.976, 8.15, 4.543], [1.584, 9.684, 7.709], [9.325, 4.251, 7.278], [5.345, 10.271, 1.965], [4.502, 6.836, 0.197]], "Zr": [[0.182, 1.466, 0.345], [8.622, 4.391, 0.251], [7.368, 10.424, 9.225], [10.027, 2.298, 8.01], [9.114, 7.099, 3.2]]}}, "run_times": ["melt and quench on the learned potential PET-MAD-S 1.6 (with VASP's single points, to correct its pressure), 6 runs (99 atoms): 6,443 to 7,162 s each on 4 vCPUs (AMD EPYC).", "r²SCAN+rVV10 relaxation in VASP, 6 runs (99 atoms): 318 to 1,533 s each on 16 vCPUs (AMD EPYC).", "r²SCAN response to a field in VASP, 4 runs (99 atoms): 1,031 to 1,986 s each on 16 vCPUs (AMD EPYC, Intel Xeon).", "r²SCAN+rVV10 force constants in VASP, 4 runs (99 atoms): 448 to 720 s each on 16 vCPUs (AMD EPYC).", "r²SCAN+rVV10 elastic constants in VASP, 6 runs (99 atoms): 790 to 2,136 s each on 16 vCPUs (AMD EPYC, Intel Xeon).", "HSE06 levels in VASP, 4 runs (99 atoms): 185 to 376 s each on 16 vCPUs (AMD EPYC).", "r²SCAN optical spectrum in VASP, 4 runs (99 atoms): 508 to 1,411 s each on 16 vCPUs (AMD EPYC)."]}